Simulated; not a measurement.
{"formula": "CaSeO4·2H2O", "space_group": "C2/c", "property": "electronic permittivity and Born charges", "method": {"name": "HSE06 perturbation theory, with the ions held, on the structure from r²SCAN+rVV10", "program": "dft", "known_error": "In our tests of HSE06 on 19 crystals without moments, the electronic permittivity was typically 2% from the measured one, and at worst 35% too low, but no tested crystal was molecular or hydrogen-bonded."}, "notes": ["The indices and the reflectance, at normal incidence, hold well below the gap and above the vibrations, and the polarisability is by Clausius and Mossotti's relation. A single permittivity is a mean over directions, and the single index and the reflectance follow from the mean electronic permittivity. The principal indices are listed lowest first, and the birefringence is their spread.", "Tensors have x along a and y in the plane of a and b, and a Born tensor is that of the atom at its site's listed position, with a row for each direction of the field. An element's sites are numbered in the structure's order.", "The structure's stability wasn't tested in HSE06.", "The remaining notes are on the crystal's structure and ground state.", "The gap in r²SCAN+rVV10 is typically 20 to 30% too narrow, by our tests."], "structure": {"cell": {"a": 6.472, "b": 15.383, "c": 5.78, "beta": 116.8}, "sites": [["Ca", "4e", 0, 0.1678, 0.25], ["H", "8f", 0.2447, 0.0038, 0.574], ["H", "8f", 0.2443, 0.4154, 0.2575], ["Se", "4e", 0, 0.6707, 0.25], ["O", "8f", 0.1, 0.2691, 0.5884], ["O", "8f", 0.2227, 0.0666, 0.567], ["O", "8f", 0.2253, 0.3882, 0.9417]], "relaxed_in": "r²SCAN+rVV10", "starting_structure": "a calculated one from the Materials Project"}, "values": {"electronic_permittivity": 2.48, "refractive_index": 1.57, "principal_refractive_indices": [1.562, 1.573, 1.587], "birefringence": 0.025, "reflectance_below_the_gap": 0.05, "electronic_polarisability_Å3_per_formula_unit": 10.1, "electronic_permittivity_tensor": [[2.5, 0, -0.03], [0, 2.47, 0], [-0.03, 0, 2.46]], "born_charges_e": [{"site": "Ca", "mean": 2.47, "tensor": [[2.74, 0, -0.15], [0, 2.24, 0], [0.07, 0, 2.44]]}, {"site": "H1", "mean": 0.61, "tensor": [[0.4, -0.23, 0], [-0.13, 1.16, 0.07], [0.03, -0.08, 0.27]]}, {"site": "H2", "mean": 0.58, "tensor": [[0.39, -0.05, -0.08], [-0.11, 0.4, 0.29], [-0.2, 0.26, 0.95]]}, {"site": "Se", "mean": 3.22, "tensor": [[3.44, 0, -0.01], [0, 3.08, 0], [0.02, 0, 3.14]]}, {"site": "O1", "mean": -1.47, "tensor": [[-1.6, 0.31, 0.29], [0.34, -1.37, -0.48], [0.29, -0.5, -1.43]]}, {"site": "O2", "mean": -1.13, "tensor": [[-0.92, 0.17, -0.01], [0.17, -1.32, -0.03], [0, 0.06, -1.14]]}, {"site": "O3", "mean": -1.44, "tensor": [[-1.35, -0.26, -0.13], [-0.24, -1.53, -0.39], [-0.15, -0.39, -1.43]]}]}, "ground_state": {"method": "r²SCAN+rVV10", "program": "dft", "energy_above_hull_meV_per_atom": 3, "magnetic_order": "none"}, "notes_on_the_results": {"notes": ["Light that passes straight through the layers has indices of 1.562 and 1.587, which differ by 0.025."]}, "run_times": {"this_property": ["HSE06 single point (24 atoms, 12 k-points): 10 s on 16 vCPUs (AMD EPYC).", "HSE06 DFPT permittivity and Born charges with their ground state (24 atoms, 12 k-points, further k-points of its own for the field's response): 53 s on 16 vCPUs (AMD EPYC).", "Together these used 17 vCPU-minutes."]}}